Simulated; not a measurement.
{"material": "amorphous Zr₀.₆Sn₀.₄O₂ on 3C-SiC", "family": "amorphous insulators on silicon, germanium and other cubic channels", "design": {"channel": "3C-SiC", "host": "Zr", "guest": "Sn", "share": 0.4, "nitrogen": 0}, "what": "one cell of amorphous Zr₀.₆Sn₀.₄O₂", "formula": "Sn14Zr21O70", "method": "Quenched from the melt with the learned potential PET-MAD, which also gave the vibrations, and relaxed with its cell in r²SCAN (our DFT code). The gap with vibrations is from one snapshot, so its difference from the gap at rest is noisy. A gap is at Γ. It passes over one filled level for every 20 anions, and up to as many empty ones that are spread over fewer than ten atoms. The optical permittivity is from r²SCAN in VASP.", "check_against_measurements": {"summary": "This method failed its check, against internal photoemission from one group on 12 channels and photoemission from seven groups on silicon. Between channels, a change in the insulator's conduction edge over the channel's valence edge was 0.68 eV off (root mean square), where 0.5 was allowed and predicting no change gives 0.70. A change of insulator was 0.69 eV off for electrons, against 0.64, and 0.87 for holes, against 0.92. Without silica, both were about twice as far off as predicting no change. Against internal photoemission, the conduction edges of insulators other than silica lay 0.5 eV too low on silicon, on average, and 0.5 eV too high on germanium. Barriers for holes were 0.7 eV too high on average, and Al₂O₃'s and HfO₂'s on silicon 0.9 to 2.3 eV too high. Nine of the alloy channels weren't compared, SiGe among them. The channel's gap, which the barrier for electrons subtracts, is unchecked, as are the density, the permittivity and the bonds.", "properties": {}}, "caveats": ["By our own rule, a cell is partly crystallised if its cations' strongest Bragg peak is over half a perfect crystal's. Glassy ones have 0.15 to 0.4 of it, and some lie between.", "The hybrid's gaps of these glasses can miss those of real films by about 2 eV either way. Silica's is 9.9 eV against a measured 8.9 (Afanas'ev and Stesmans, 2000)."], "quench_ps": 13.8, "partly_crystallised": false, "density_g_cm3": 5.515, "optical_permittivity_zz": 4.176, "gap_ev": {"r2scan": 3.208, "hse06": 4.25, "dielectric_dependent_pbe0": 4.898, "dielectric_dependent_pbe0_with_vibrations": 4.771}, "cations": {"Sn": {"anions_around": 5.714, "median_bond_angstrom": 2.069}, "Zr": {"anions_around": 6.81, "median_bond_angstrom": 2.15}}, "largest_force_left_ev_angstrom": 0.042, "structure_from_learned_potential": {"lattice_angstrom": [[11.255, 0.0, 0.0], [0.0, 11.255, 0.0], [0.0, 0.0, 11.255]], "sites_fractional": [["Zr", 0.2618, 0.7126, 0.1675], ["O", 0.3332, 0.6594, 0.9996], ["Zr", 0.044, 0.8565, 0.7753], ["Zr", 0.5153, 0.1641, 0.7127], ["Sn", 0.8671, 0.0881, 0.7649], ["O", 0.3098, 0.4551, 0.4904], ["O", 0.4635, 0.2631, 0.3563], ["Zr", 0.3821, 0.0033, 0.9713], ["Zr", 0.8691, 0.4563, 0.4202], ["O", 0.8364, 0.2039, 0.0211], ["Zr", 0.5107, 0.6799, 0.002], ["O", 0.1403, 0.6694, 0.4654], ["O", 0.6899, 0.0022, 0.4946], ["O", 0.4728, 0.9422, 0.3982], ["O", 0.5785, 0.3051, 0.8247], ["O", 0.8216, 0.4895, 0.0525], ["O", 0.4032, 0.7719, 0.5722], ["Sn", 0.1581, 0.5017, 0.399], ["O", 0.8842, 0.1712, 0.6004], ["O", 0.1521, 0.3616, 0.7225], ["O", 0.9164, 0.7123, 0.0032], ["Zr", 0.1912, 0.5774, 0.8931], ["O", 0.8448, 0.8261, 0.4507], ["Sn", 0.752, 0.1711, 0.4731], ["Sn", 0.442, 0.64, 0.6837], ["O", 0.3175, 0.8925, 0.0976], ["Zr", 0.8364, 0.6062, 0.8645], ["O", 0.5234, 0.8621, 0.0012], ["O", 0.2313, 0.0244, 0.4765], ["O", 0.9561, 0.2485, 0.8051], ["O", 0.6972, 0.1076, 0.2906], ["O", 0.3008, 0.8219, 0.3134], ["O", 0.5369, 0.5053, 0.2747], ["O", 0.0123, 0.0257, 0.8517], ["Sn", 0.3227, 0.3827, 0.6577], ["O", 0.0869, 0.7275, 0.2077], ["O", 0.9081, 0.7274, 0.7408], ["Zr", 0.9794, 0.5848, 0.127], ["Sn", 0.7349, 0.0948, 0.1103], ["O", 0.7506, 0.5249, 0.2946], ["O", 0.4948, 0.7273, 0.8213], ["O", 0.0694, 0.8826, 0.4111], ["Sn", 0.7856, 0.7261, 0.599], ["Sn", 0.7797, 0.9511, 0.3417], ["O", 0.5549, 0.0473, 0.1181], ["Zr", 0.9832, 0.731, 0.3693], ["O", 0.905, 0.068, 0.4067], ["O", 0.8426, 0.9569, 0.1737], ["Sn", 0.4456, 0.3444, 0.9449], ["O", 0.7975, 0.4253, 0.8431], ["O", 0.6481, 0.8473, 0.2559], ["O", 0.1116, 0.26, 0.9781], ["O", 0.1032, 0.1525, 0.6424], ["Zr", 0.0309, 0.0208, 0.5295], ["Zr", 0.6308, 0.8992, 0.8513], ["O", 0.0406, 0.3905, 0.4816], ["O", 0.0099, 0.5201, 0.905], ["O", 0.7489, 0.9559, 0.9757], ["O", 0.6291, 0.7211, 0.4776], ["O", 0.357, 0.2613, 0.7966], ["Zr", 0.9264, 0.343, 0.9693], ["O", 0.2898, 0.5742, 0.2884], ["O", 0.6445, 0.2488, 0.6039], ["O", 0.5004, 0.4738, 0.6589], ["Zr", 0.7815, 0.7996, 0.0839], ["Sn", 0.478, 0.1986, 0.1855], ["O", 0.37, 0.0769, 0.2585], ["O", 0.8424, 0.4046, 0.6046], ["O", 0.4911, 0.0169, 0.829], ["O", 0.5463, 0.4886, 0.9972], ["O", 0.7156, 0.592, 0.7054], ["Zr", 0.3826, 0.1042, 0.4466], ["O", 0.3844, 0.3549, 0.1439], ["Sn", 0.9991, 0.3128, 0.6369], ["Sn", 0.3875, 0.4217, 0.3178], ["O", 0.39, 0.2339, 0.5811], ["Sn", 0.5567, 0.8825, 0.5412], ["O", 0.1448, 0.7422, 0.8624], ["Zr", 0.2362, 0.8317, 0.475], ["O", 0.6265, 0.2819, 0.1224], ["O", 0.7856, 0.3116, 0.3822], ["O", 0.7063, 0.7311, 0.9167], ["Zr", 0.1895, 0.3729, 0.1018], ["O", 0.4018, 0.1807, 0.0138], ["O", 0.0093, 0.3959, 0.1259], ["Zr", 0.6278, 0.6664, 0.2997], ["O", 0.9194, 0.9497, 0.656], ["O", 0.1394, 0.8802, 0.6353], ["O", 0.885, 0.6195, 0.498], ["O", 0.2089, 0.3615, 0.2881], ["O", 0.2445, 0.0322, 0.8677], ["O", 0.6619, 0.6513, 0.1176], ["O", 0.6954, 0.0676, 0.7728], ["Sn", 0.6664, 0.4566, 0.1396], ["O", 0.665, 0.8371, 0.678], ["O", 0.2866, 0.4249, 0.9487], ["Zr", 0.1512, 0.1725, 0.8234], ["O", 0.4733, 0.0302, 0.5973], ["O", 0.4642, 0.7207, 0.1927], ["O", 0.1579, 0.5564, 0.0834], ["Zr", 0.4582, 0.9053, 0.222], ["O", 0.2923, 0.5552, 0.7323], ["O", 0.8595, 0.7176, 0.2301], ["Zr", 0.6848, 0.4093, 0.705], ["O", 0.0017, 0.5407, 0.3117]]}, "structure_after_r2scan": {"lattice_angstrom": [[10.998, -0.098, -0.027], [-0.098, 11.205, 0.108], [-0.027, 0.108, 11.48]], "sites_fractional": [["Zr", 0.2545, 0.71, 0.1571], ["O", 0.3234, 0.6636, 0.9912], ["Zr", 0.0507, 0.8563, 0.7662], ["Zr", 0.5097, 0.1624, 0.7205], ["Sn", 0.8714, 0.085, 0.7698], ["O", 0.3205, 0.4594, 0.4918], ["O", 0.4728, 0.2675, 0.3592], ["Zr", 0.3892, 0.005, 0.9812], ["Zr", 0.8735, 0.4423, 0.4192], ["O", 0.8295, 0.1964, 0.0047], ["Zr", 0.5042, 0.6841, 0.0057], ["O", 0.1392, 0.6741, 0.4675], ["O", 0.6664, 0.0112, 0.4728], ["O", 0.4326, 0.9252, 0.4186], ["O", 0.5778, 0.305, 0.8271], ["O", 0.8194, 0.4927, 0.0346], ["O", 0.3956, 0.7702, 0.5843], ["Sn", 0.1684, 0.5059, 0.4027], ["O", 0.8896, 0.1713, 0.6057], ["O", 0.1554, 0.3716, 0.7254], ["O", 0.9242, 0.7021, 0.0091], ["Zr", 0.1907, 0.57, 0.8894], ["O", 0.837, 0.8248, 0.4432], ["Sn", 0.7506, 0.1704, 0.491], ["Sn", 0.4528, 0.6398, 0.6876], ["O", 0.312, 0.8976, 0.1007], ["Zr", 0.842, 0.6013, 0.862], ["O", 0.5255, 0.8626, 0.9924], ["O", 0.2268, 0.0404, 0.4719], ["O", 0.9595, 0.2463, 0.8065], ["O", 0.6942, 0.1135, 0.2629], ["O", 0.2855, 0.8152, 0.3059], ["O", 0.5633, 0.5143, 0.2889], ["O", 0.0154, 0.0179, 0.8522], ["Sn", 0.3272, 0.3856, 0.6592], ["O", 0.0755, 0.7293, 0.2072], ["O", 0.9128, 0.7217, 0.7258], ["Zr", 0.9628, 0.5699, 0.1438], ["Sn", 0.7329, 0.0816, 0.0943], ["O", 0.7929, 0.502, 0.2569], ["O", 0.4989, 0.7326, 0.8202], ["O", 0.0696, 0.8909, 0.4118], ["Sn", 0.7798, 0.7235, 0.5952], ["Sn", 0.773, 0.9611, 0.3351], ["O", 0.5474, 0.0434, 0.1072], ["Zr", 0.9913, 0.7391, 0.3638], ["O", 0.8959, 0.0734, 0.4129], ["O", 0.8382, 0.9492, 0.1713], ["Sn", 0.4519, 0.3427, 0.9527], ["O", 0.7986, 0.4222, 0.8382], ["O", 0.6334, 0.8439, 0.2798], ["O", 0.111, 0.2616, 0.9822], ["O", 0.1108, 0.1552, 0.6504], ["Zr", 0.0357, 0.0284, 0.5326], ["Zr", 0.6289, 0.8948, 0.8445], ["O", 0.0466, 0.3888, 0.4853], ["O", 0.0116, 0.5091, 0.8904], ["O", 0.7557, 0.9502, 0.967], ["O", 0.617, 0.7186, 0.4888], ["O", 0.353, 0.2603, 0.8006], ["Zr", 0.9272, 0.3409, 0.9661], ["O", 0.2949, 0.5773, 0.2865], ["O", 0.6443, 0.2472, 0.6135], ["O", 0.505, 0.4731, 0.6581], ["Zr", 0.789, 0.7935, 0.0735], ["Sn", 0.4906, 0.1989, 0.1914], ["O", 0.3854, 0.0762, 0.27], ["O", 0.8489, 0.4077, 0.6039], ["O", 0.4892, 0.0168, 0.8313], ["O", 0.5457, 0.4977, 0.9929], ["O", 0.7143, 0.592, 0.7064], ["Zr", 0.3877, 0.1126, 0.4528], ["O", 0.3922, 0.3615, 0.1546], ["Sn", 0.0052, 0.315, 0.6428], ["Sn", 0.4007, 0.4295, 0.3191], ["O", 0.3895, 0.2366, 0.5863], ["Sn", 0.5496, 0.8803, 0.5434], ["O", 0.1411, 0.7343, 0.8505], ["Zr", 0.2469, 0.8443, 0.4719], ["O", 0.6182, 0.2943, 0.1018], ["O", 0.7638, 0.3094, 0.3916], ["O", 0.7127, 0.7274, 0.9154], ["Zr", 0.1909, 0.3729, 0.1103], ["O", 0.3945, 0.1859, 0.0257], ["O", 0.0009, 0.3872, 0.1291], ["Zr", 0.6834, 0.6649, 0.3205], ["O", 0.9208, 0.9517, 0.6551], ["O", 0.1462, 0.888, 0.6276], ["O", 0.8203, 0.6084, 0.4607], ["O", 0.2118, 0.3643, 0.2935], ["O", 0.2472, 0.0345, 0.8765], ["O", 0.661, 0.659, 0.1273], ["O", 0.6961, 0.0657, 0.7697], ["Sn", 0.6646, 0.4662, 0.1329], ["O", 0.6683, 0.8428, 0.673], ["O", 0.29, 0.4236, 0.9585], ["Zr", 0.1592, 0.1759, 0.8316], ["O", 0.4744, 0.0323, 0.6003], ["O", 0.447, 0.7242, 0.1736], ["O", 0.1483, 0.5529, 0.0857], ["Zr", 0.4459, 0.8956, 0.2377], ["O", 0.3017, 0.5531, 0.7389], ["O", 0.849, 0.7184, 0.2374], ["Zr", 0.6854, 0.4074, 0.7047], ["O", 0.0084, 0.5428, 0.3221]]}, "run_times": ["r²SCAN and HSE06 on the channel's crystal in our DFT code (8 atoms): 9 s on 16 vCPUs (AMD EPYC).", "melt, quench and vibrations of the glass with PET-MAD, 6 runs (105 atoms): 2,635 to 2,782 s each on 4 vCPUs (AMD EPYC).", "r²SCAN relaxation of the glass in our DFT code, 6 runs (105 atoms): 156 to 496 s each on 16 vCPUs (AMD EPYC, Intel Xeon).", "levels of the glass in our DFT code, once with HSE06 and twice with dielectric-dependent PBE0, 6 runs (105 atoms): 268 to 823 s each on 16 vCPUs (AMD EPYC, Intel Xeon).", "melt and quench of the insulator on the channel with PET-MAD, 10 runs (231 atoms): 689 to 1,535 s each on 16 vCPUs (AMD EPYC, Intel Xeon).", "r²SCAN relaxation of the stack in our DFT code, 10 runs (231 atoms): 81 to 292 s each on 16 vCPUs (AMD EPYC, Intel Xeon)."]}